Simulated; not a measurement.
{"fragment": "HCO", "formula": "CHO", "covered_by": "(CH3)3CN*, 5 in the cell, or 2.9 a nm²", "face": "Mo(110)", "about": "Part of a network of reactions for the thermal atomic layer deposition of Mo on itself. The slab was cut from the crystal at rev-vdW-DF2's lattice (a = 3.149 Å), and is 6.7 Å thick, with its lowest 50% of atoms held. In rev-vdW-DF2's tests of this slab with Cl, CO and an adatom, a finer k-mesh than the energies' moved an energy of adsorption by up to 0.03 eV (1.5%), a wider cell (where the site was the same) by 0.02 eV (0.8%), and more held layers by 0.02 eV (0.9%), where the percentages are of those energies' mean size. ", "method": "Plane-wave PAW DFT in our DFT code. rev-vdW-DF2 made the structures and vibrations, from starts that learned potentials proposed, and r²SCAN+rVV10, optB88-vdW and RPBE are single points on those structures. optB88-vdW is close kin to rev-vdW-DF2, so their agreement shows little. RPBE has no dispersion, so it binds large fragments too weakly, to the slab and to each other. A star marks what is adsorbed. Energies are electronic, with no zero-point energy unless they say so. PET-MAD ran with D3 dispersion. The slab is Mo100, with its lowest 50 atoms held, in a cell of 1.75 nm² by 25 Å, with a dipole correction. Its k-mesh is 2×2 shifted for structures and 3×3 for energies, which are extrapolated from a Gaussian smearing of 0.2 eV. Each energy had a search for lower electronic states. rev-vdW-DF2's also tested for a magnet, and the other methods have spin only where it found one. In a bond or a structure the slab's atoms are marked (s) and the layer's (l), and z is from the slab's highest atom under the layer alone. Atoms count as bonded within 1.22 times the sum of their covalent radii plus 0.1 Å, and hollows of different stacking aren't told apart. Wavenumbers are with the slab held still, so by the reduced mass the stretch of a bond to one of its atoms is too low, by up to about half where that atom is much the lighter. The layer is held still too, so the stretch of a heavy atom's bond to one of its light atoms can be several times too low. The layer's copies are spectators, and whatever the equation names is added to them. Every structure has that same count, which stay whole on the slab but are arranged anew, and its energy is taken against the layer alone, as its own search arranged it, which needn't be the lowest way. What is added can squeeze the spectators into the rest of a small cell, which can cost more than on a wide face at this coverage. Only a metal atom that is added, bare or in a complex, may bond to spectators, and not if one of its ligands is their like. Any other bond to one counts as another species, and so as another step. Whether such a layer would form, or last at a process's temperature, isn't tested here.", "the_layer_alone_in_rev-vdW-DF2": {"copies_by_their_bonds": {"N to 3 Mo": 5}}, "known_errors": ["Against 9 binding energies of H, O and small molecules on Ru, Rh and Ir, derived from measurements, the mean absolute error was 0.33 eV (29% of the mean size) in rev-vdW-DF2, 0.49 (43%) in r²SCAN+rVV10, 0.33 (29%) in optB88-vdW and 0.29 (25%) in RPBE. In rev-vdW-DF2, all of them were too strong. RPBE's error is mostly that of NH₃ and two alkanes, which it binds too weakly or not at all. In rev-vdW-DF2, 7 differences between them of over 0.2 eV (0.61 on average) were 25% off, and 100% had the right sign. So rev-vdW-DF2 missed our pass mark (0.2 eV and 25%, with differences under 50% off and 85% right in sign). Trends between faces are barely tested. No measured case had a halogen, a precursor or a large ligand, or was on Mo or a compound.", "That check is of clean faces. Among spectators only two values were checked, water's binding among O on Ru and CO's barrier to burning among O on Rh (with 0.44 of a layer, against the measured 0.5), and the mean absolute error was 0.18 eV (20% of the mean size) in rev-vdW-DF2, 0.33 (37%) in r²SCAN+rVV10, 0.18 (21%) in optB88-vdW and 0.27 (30%) in RPBE. These are too few for a pass.", "A lower arrangement may exist. A fragment that is no step's reactant has seldom had such a start.", "Of 161 random states and tops on covered faces, a search twice as long from another seed found one lower by over 0.1 eV for 29 (18%), by 1.12 eV at most, and only a higher one for 25. It found one for 1 of the 2 that had none.", "In 14 random cases with no spin in the narrower cells, VASP's r²SCAN+rVV10 gave the saddles' heights over their two ends within 0.008 eV of this program's on average (1.0% of their mean size), and 0.04 eV at worst."], "search": "The learned potential PET-MAD relaxed 73 starts, and then 48 changes to the lowest. Some were set aside, as it bonded to a spectator (6 starts); it broke up (2 starts). Another learned potential relaxed the lowest again. DFT relaxed 4 of the proposed structures.", "reaction": "CH4(g) + H2O(g) → HCO* + 2.5 H2(g)", "its_energy_eV": {"covered": {"rev-vdW-DF2": 0.55, "r²SCAN+rVV10": 0.68, "optB88-vdW": 0.49, "RPBE": 1.5, "range": "1.01 eV, 125% of their mean size (0.19 eV without RPBE)", "signs": "agree"}, "clean": {"rev-vdW-DF2": 0.19, "r²SCAN+rVV10": 0.25, "optB88-vdW": 0.16, "RPBE": 0.96}}, "rise_from_the_clean_face_eV": {"rev-vdW-DF2": 0.36, "r²SCAN+rVV10": 0.43, "optB88-vdW": 0.34, "RPBE": 0.54, "range": "0.20 eV, 48% of their mean size (0.09 eV without RPBE)", "signs": "agree"}, "in_rev-vdW-DF2": {"bonded": "C to 3 Mo; O to 2 Mo", "bonded_on_the_clean_face": "C to 3 Mo; O to 2 Mo", "bonds_to_the_slab_Å": {"C1–Mo(s)": [2.12, 2.31, 2.47], "O3–Mo(s)": [2.11, 2.16]}, "own_bonds_Å": {"C1–H2": 1.1, "C1–O3": 1.43}, "bader_charge_e": -1.19, "bader_charges_e": {"C1": -0.18, "H2": 0.04, "O3": -1.05}, "work_function_eV": {"the_layer_alone": 3.5, "with_it": 3.58}, "wavenumbers_cm-1": "175 282 333 411 482 651 867 1173 2937", "to_the_nearest_spectators_Å": ["H2–H(l) 2.13", "H2–H(l) 2.22", "O3–H(l) 2.64"], "structure_Å": "C1 0.00 0.00 1.43; H2 0.46 -0.33 2.37; O3 -0.51 1.32 1.58; Mo(s) -1.06 -1.04 -0.09; Mo(s) 1.70 -0.95 -0.10; Mo(s) 0.82 1.59 -0.04; Mo(s) -1.91 1.61 -0.03; H(l) 2.53 -0.11 2.82; H(l) 0.24 -2.48 2.92; H(l) 0.53 3.28 3.00"}, "notes": ["Some of the clean face's values are from a cell of another width."], "run_times": ["a search for a fragment's layers with the learned potential PET-MAD (226 atoms): 4,236 s on 16 vCPUs (AMD EPYC).", "anneals by molecular dynamics, and relaxations with a learned potential, and not DFT (170 atoms): 142 s on one shared H100.", "relaxations with a learned potential, and not DFT, 2 runs (170 to 173 atoms): 2 s each on one shared H100.", "rev-vdW-DF2 relaxation of a slab in our DFT code, 8 runs (170 to 173 atoms): 277 to 735 s each on 16 vCPUs (AMD EPYC).", "a run of our DFT code that needed more memory, 2 runs (170 to 173 atoms): 297 to 340 s each on 16 vCPUs (AMD EPYC).", "rev-vdW-DF2 single point on a slab in our DFT code, with a search for lower electronic states, 2 runs (170 to 173 atoms): 303 to 579 s each on 32 vCPUs (AMD EPYC, Intel Xeon).", "a search for a fragment's poses with the learned potential PET-MAD (103 atoms): 127 s on 16 vCPUs (Intel Xeon).", "a search for a fragment's poses among spectators with the learned potential PET-MAD (173 atoms): 1,896 s on 16 vCPUs (Intel Xeon).", "r²SCAN+rVV10 single point on a slab in our DFT code, with a search for lower electronic states, 2 runs (170 to 173 atoms): 345 to 402 s each on 16 vCPUs (AMD EPYC).", "optB88-vdW single point on a slab in our DFT code, with a search for lower electronic states, 2 runs (170 to 173 atoms): 108 to 244 s each on 16 vCPUs (AMD EPYC, Intel Xeon).", "RPBE single point on a slab in our DFT code, with a search for lower electronic states, 2 runs (170 to 173 atoms): 95 to 121 s each on 16 vCPUs (AMD EPYC).", "rev-vdW-DF2 single point on a slab in our DFT code, with a search for lower electronic states (170 atoms): 82 s on 16 vCPUs (AMD EPYC).", "rev-vdW-DF2 force constants of an adsorbate by finite differences in our DFT code (173 atoms): 1,109 s on 16 vCPUs (AMD EPYC)."]}